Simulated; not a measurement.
{"formula": "YNiAl", "space_group": "P-62m", "property": "relaxed structure and ground state", "method": {"name": "PBEsol", "program": "dft", "in_general": "The crystal is relaxed with density functional theory in a plane-wave PAW code, using PBEsol, a GGA functional, with spin. DFT starts from a learned potential's guess (PET-MAD or PET-OMat) where that lies near the starting structure, and from the starting structure too where the guess goes far. A few collinear magnetic orders are tried wherever a moment survives, and the relaxation keeps the starting symmetry unless such an order lowers it. All this is at 0 K, for perfectly ordered crystals, without zero-point energy, spin–orbit coupling, a Hubbard U or long-range dispersion forces."}, "values": {"volume_Å3_per_atom": 17.62, "density_g_per_cm3": 5.48, "formation_energy_eV_per_atom": -0.605, "band_gap_eV": 0.0, "magnetic_order": "none"}, "structure": {"cell": {"a": 6.951, "c": 3.79}, "sites": [["Y", "3f", 0.4175, 0, 0], ["Ni", "1a", 0, 0, 0], ["Ni", "2d", "1/3", "2/3", 0.5], ["Al", "3g", 0.7633, 0, 0.5]], "relaxed_in": "PBEsol", "starting_structure": "a calculated one from the Materials Project", "before_relaxation": {"space_group": "P-62m", "cell": {"a": 6.938, "c": 3.888}, "sites": [["Y", "3f", 0.417, 0, 0], ["Ni", "1a", 0, 0, 0], ["Ni", "2d", "1/3", "2/3", 0.5], ["Al", "3g", 0.7675, 0, 0.5]]}}, "notes_on_the_results": {"notes": ["Relaxed YNiAl: space group P-62m, 9 atoms in the primitive cell, 17.62 Å³ per atom, 5.48 g/cm³", "Neighbours: Y has 5 Ni (4 at 2.82 and 1 at 2.90 Å), 6 Al (2 at 3.06 and 4 at 3.15 Å) and 4 Y at 3.61 Å. Ni1 has 6 Al at 2.51 Å and 3 Y at 2.90 Å. Ni2 has 3 Al at 2.72 Å and 6 Y at 2.82 Å. Al has 4 Ni (2 at 2.51 and 2 at 2.72 Å), 2 Al at 2.85 Å and 6 Y (2 at 3.06 and 4 at 3.15 Å). The shortest Ni–Ni distance is 3.79 Å.", "Formation energy: −0.605 eV per atom, from hcp Y (space group P6_3/mmc), ferromagnetic fcc Ni (space group Fm-3m) and fcc Al (space group Fm-3m).", "Magnetism: no moments. No lower state came from starting with parallel or opposed spins.", "Band gap (PBEsol): none, so it is a metal. The density of states at the Fermi level, averaged over about 0.1 eV, is 0.84 per eV per atom."]}, "run_times": {"this_calculation": ["PBEsol single point, 11 runs: from 6 s (9 atoms, 250 k-points, light settings) to 21 s (18 atoms, 5×5×5 k-mesh, spin-polarised, light settings) on 4 vCPUs (AMD EPYC), summing to 2.0 min.", "PBEsol single point (18 atoms, 180 k-points, spin-polarised, light settings): 44 s on 16 vCPUs (Intel Xeon).", "PBEsol relaxation, 2 runs (9 atoms, 5 steps): 17 s (270 k-points) and 17 s (637 k-points) on 4 vCPUs (AMD EPYC).", "PBEsol single point with band energies (9 atoms, 396 k-points, bands at 144 k-points): 11 s on 4 vCPUs (AMD EPYC).", "Together these used 23 vCPU-minutes."]}}